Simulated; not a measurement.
{"formula": "VZn3", "space_group": "P4/mmm", "property": "surface energy and work function", "of": {"face": "(1 0 0)", "terminations": ["2 Zn, with VZn at 1.94 Å beneath it as cut", "VZn, with 2 Zn at 1.94 Å beneath it as cut"]}, "method": {"name": "r²SCAN on a slab", "program": "dft", "known_error": "In our r²SCAN tests on four faces of Fe and Ni, work functions were 0.25 to 1.0 eV too low, and Fe's mean surface energy matched measurement; other magnets' are untested."}, "notes": ["The slab was started in the crystal's magnetic order, and no other was tried at the face.", "The surface stress is rough: in our test on one face of a metal, it went from 0.8 to 1.9 N/m with the mesh and the thickness.", "The moments are sizes, for each element's outermost atoms, however deep those lie. Each is within a sphere whose radius is about 0.4 of its atom's shortest bond, so a change in that bond at the face changes the value by that alone.", "The cut breaks 27.9 V–Zn (2.68 to 2.74 Å) and 27.9 Zn–Zn (2.68 to 2.74 Å) bonds per nm², for the two new faces together.", "The slab's two sides differ, so its energy and stress are their means, and any pair of numbers is in the order of the terminations.", "The slab is bare and stoichiometric. A learned potential (PET-OMat) chose its cut and starting positions, from which r²SCAN relaxed it, with its middle held. A reconstruction may have been missed, and no other thickness was tried.", "The remaining notes are on the crystal's structure and ground state.", "r²SCAN can give a metal moments that are too large, or that the real one lacks, and can choose the wrong order."], "values": {"mean_surface_energy_J_per_m2": 1.68, "work_function_eV": [3.89, 4.13], "mean_tensile_surface_stress_averaged_over_directions_N_per_m": 0.0, "outer_atoms_move_out_from_slab_middle_A": [{"Zn": -0.07}, {"V": -0.04, "Zn": -0.06}], "moment_within_spheres_of_topmost_atoms_μB": [{"V": 1.75}, {"V": 2.42}], "their_moment_within_spheres_in_the_crystal_μB": [{"V": 1.69}, {"V": 1.69}]}, "structure": {"cell": {"a": 3.877, "c": 3.698}, "sites": [["V", "1a", 0, 0, 0], ["Zn", "1c", 0.5, 0.5, 0], ["Zn", "2e", 0, 0.5, 0.5]], "relaxed_in": "r²SCAN", "starting_structure": "a measured one from the Crystallography Open Database", "slab": {"atoms": 24, "thickness_A": 11.6, "surface_cell": {"a": 3.7, "b": 7.75, "gamma": 90.0}}}, "ground_state": {"method": "r²SCAN", "program": "dft", "energy_above_hull_meV_per_atom": 0, "magnetic_order": "antiferromagnetic"}, "notes_on_the_results": {"notes": ["The remaining notes are on the crystal's structure and ground state.", "The crystal's relaxation began in space group Pm-3m with 4 atoms in the primitive cell, and didn't keep that symmetry."]}, "run_times": {"this_property": ["The learned potential PET-OMat, first guess at the structure, which DFT may not use (8 atoms): 11 s on 4 vCPUs (AMD EPYC).", "The learned potential PET-OMat, screening and relaxations of candidate slabs, 3 runs (at most 96 atoms): from 18 s (1 face) to 2.0 min (13 faces) on 16 vCPUs (AMD EPYC), summing to 2.6 min.", "r²SCAN relaxation in a fixed cell, 3 runs (spin-polarised, cell with vacuum): from 23 s (24 atoms, 49 k-points, 4 steps) to 46 s (40 atoms, 28 k-points, 5 steps) on 16 vCPUs (AMD EPYC), summing to 96 s.", "r²SCAN single point, 6 runs (spin-polarised): from 12 s (8 atoms, 1,800 k-points) to 56 s (40 atoms, 60 k-points, cell with vacuum) on 16 vCPUs (AMD EPYC), summing to 3.2 min.", "Together these used 2.0 vCPU-hours.", "These runs were for 3 cuts of its faces together."]}}